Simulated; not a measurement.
{"material": "Fm-3m TiN(100) on Immm Ti₃B₄(001)", "family": "joints between two conductors", "design": {"substrate": "Ti3B4", "film": "TiN", "fit": 1}, "method": "One abrupt interface between two stoichiometric slabs in vacuum, at 0 K, with the film strained to the substrate. Each crystal was relaxed beforehand in r²SCAN+rVV10 in VASP. The learned potential PET-MAD ranked its faces and endings, and with D3 chose the arrangement, and but for a ferromagnet set the film's thinning and inner displacements and each slab's far face, which DFT holds as they are. r²SCAN+rVV10 in our DFT code (PAW, 480 eV, dipole correction) relaxed up to 6 Å on each side of the interface, and the same atoms of each slab alone, for up to three pairs of endings. The values are those of the pair with the highest work of separation less what its two cuts cost in the potential.", "check_against_measurements": {"summary": "The works were compared with published values for 30 pairs. The 6 pairs of solid elements, whose values rest on estimated surface energies, were 0.27 J/m² off (root mean square), but the 24 of a metal on a carbide, nitride or boride, mostly measured as liquid drops and then raised by 28% (the median by which the solid metals' calculated surface energies exceed their liquids' measured surface tensions), were 1.3 J/m² too high on average, and their differences hardly beat predicting none (1.15 against 1.26 J/m²). The work functions of 41 faces, nearly all of elements, were 0.31 eV off, and 0.11 eV too low on average. Works between other compounds, and the distance, are unchecked. About a fifth of the library was added after this comparison: most of its magnets, ordered alloys and semimetals, every crystal of over 24 atoms, and those with Pr, Nd or a noble gas.", "properties": {"work of separation": {"bar": "missed, with an error in a change of 1.18 J/m², against a bar of 0.45 and 1.44 for predicting no change", "least_change_taken_as_resolved": "1.45 J/m²"}, "contact potential": {"bar": "missed, with an error in a change of 0.41 eV, against a bar of 0.30 and 0.82 for predicting no change", "least_change_taken_as_resolved": "0.45 eV"}}}, "warnings": ["Nothing tests whether the two crystals would react, or whether this interface could be grown. Other faces, endings or oxygen contents can give very different values."], "substrate": {"formula": "Ti3B4", "space_group": "Immm", "lattice_lengths_A": [3.033, 3.254, 13.715], "face": "(001)", "cells_in_the_ending": 1, "outer_planes_before_relaxing": "Ti, B at 0.7 Å, B at 1.7 Å, Ti at 2.5 Å", "bare_work_function_eV": 3.84}, "film": {"formula": "TiN", "space_group": "Fm-3m", "lattice_lengths_A": [4.233, 4.233, 4.233], "face": "(100)", "cells_in_the_ending": 1, "outer_planes_before_relaxing": "TiN, TiN at 2.1 Å", "bare_work_function_eV": 2.86}, "fit": "9 cells of TiN(100) on 8 of Ti₃B₄(001), with [01-1] along [110], in 79.0 Å² and 220 atoms; the film is strained by +2.5% and −4.5% in the plane and +0.7% along its normal", "values": {"work_of_separation_J_per_m2": 1.87, "shortest_distance_across_A": 2.21, "contact_potential_eV": -0.98}, "standard_errors": {}, "definitions": {"work_of_separation_J_per_m2": "The energy to part the interface into two relaxed slabs, with the film still strained.", "shortest_distance_across_A": "The shortest distance between an atom of the substrate and one of the film.", "contact_potential_eV": "The film's work function less the substrate's, on the bare faces that join."}, "search": ["the learned potential PET-MAD, with D3's dispersion, relaxed 32 placings, and has a work of separation of 2.38 J/m² for this one", "Ti₃B₄ ends, before relaxing and in one cell of its face, in Ti, B at 0.7 Å, B at 1.7 Å, Ti at 2.5 Å", "TiN ends, before relaxing and in one cell of its face, in TiN, TiN at 2.1 Å"], "other_endings": [], "bonding": "shortest distance across 2.21 Å (N–Ti, the film's atom first); contacts within 1.17 times their covalent radii and 0.7 Å of both atoms' shortest: N–Ti 15.2 per nm² at 2.21–2.68 Å, Ti–Ti 17.7 per nm² at 2.60–3.11 Å", "structure": {"cell_A": [[6.067, 6.508, 0.0], [-6.067, 6.508, 0.0], [0.0, 0.0, 38.4]], "symbols": "Ti B B Ti B B Ti Ti B B Ti B B Ti Ti B B Ti B B Ti Ti B B Ti B B Ti Ti B B Ti B B Ti Ti B B Ti B B Ti Ti B B Ti B B Ti Ti B B Ti B B Ti Ti B B Ti B B Ti Ti B B Ti B B Ti Ti B B Ti B B Ti Ti B B Ti B B Ti Ti B B Ti B B Ti Ti B B Ti B B Ti Ti B B Ti B B Ti Ti B B Ti B B Ti Ti N Ti N Ti N Ti N Ti N Ti N Ti N Ti N Ti N Ti N Ti N Ti N Ti N Ti N Ti N Ti N Ti N Ti N Ti N Ti N Ti N Ti N Ti N Ti N Ti N Ti N Ti N Ti N Ti N Ti N Ti N Ti N Ti N Ti N Ti N Ti N Ti N Ti N Ti N Ti N Ti N Ti N Ti N Ti N Ti N Ti N Ti N Ti N Ti N Ti N Ti N Ti N Ti N Ti N", "substrate_atoms": 112, "positions_from_the_learned_potential_A": [[-3.04, 4.88, 6.83], [-1.52, 6.51, 7.48], [-0.0, 3.25, 8.42], [-1.52, 4.88, 9.29], [-0.0, 3.25, 10.19], [-1.52, 3.26, 11.1], [-0.0, 4.88, 11.82], [-1.52, 6.51, 13.59], [-3.03, 4.88, 14.32], [-1.51, 4.88, 15.23], [-3.03, 3.26, 16.12], [-1.52, 4.88, 17.02], [-0.01, 4.88, 17.86], [-1.44, 3.22, 18.69], [-3.04, 8.14, 6.83], [-1.52, 9.76, 7.48], [-0.0, 6.51, 8.42], [-1.52, 8.14, 9.29], [-0.0, 6.51, 10.19], [-1.52, 6.51, 11.1], [-0.0, 8.14, 11.82], [-1.52, 9.76, 13.59], [-3.03, 8.13, 14.31], [-1.52, 8.13, 15.23], [-3.03, 6.5, 16.12], [-1.51, 8.11, 17.01], [0.0, 8.14, 17.87], [-1.45, 6.55, 18.69], [-0.0, 1.63, 6.83], [1.51, 3.25, 7.48], [-3.04, 6.51, 8.42], [1.51, 1.63, 9.29], [-3.03, 6.51, 10.19], [-4.55, 6.51, 11.1], [-3.03, 8.14, 11.82], [1.52, 3.25, 13.59], [0.0, 1.63, 14.31], [-4.55, 8.13, 15.23], [6.06, 6.51, 16.12], [-4.55, 8.11, 17.01], [-3.03, 8.09, 17.86], [-4.61, 6.55, 18.7], [-0.0, 4.88, 6.83], [1.51, 6.51, 7.48], [3.03, 3.25, 8.42], [1.51, 4.88, 9.29], [3.03, 3.25, 10.19], [1.52, 3.26, 11.1], [3.03, 4.88, 11.82], [1.52, 6.51, 13.59], [-0.0, 4.88, 14.31], [1.52, 4.88, 15.22], [0.01, 3.25, 16.12], [1.51, 4.88, 16.98], [3.03, 4.88, 17.82], [1.63, 3.32, 18.6], [-0.0, 8.14, 6.83], [1.51, 9.76, 7.48], [3.03, 6.51, 8.42], [1.51, 8.14, 9.29], [3.03, 6.51, 10.19], [1.52, 6.51, 11.1], [3.03, 8.14, 11.82], [1.52, 9.76, 13.59], [0.0, 8.14, 14.31], [1.52, 8.14, 15.23], [0.01, 6.51, 16.12], [1.52, 8.15, 17.01], [3.03, 8.18, 17.86], [1.62, 6.44, 18.61], [-0.0, 11.39, 6.83], [-4.55, 6.51, 7.48], [3.03, 9.76, 8.42], [1.51, 11.39, 9.29], [3.03, 9.76, 10.19], [1.52, 9.76, 11.1], [-3.03, 4.88, 11.82], [-4.55, 6.51, 13.59], [0.0, 11.39, 14.31], [1.52, 11.39, 15.23], [-0.0, 9.76, 16.12], [-4.55, 4.88, 17.02], [-3.03, 4.88, 17.85], [1.45, 9.72, 18.69], [3.03, 4.88, 6.83], [4.55, 6.51, 7.48], [-0.0, 9.76, 8.42], [4.55, 4.88, 9.29], [-0.0, 9.76, 10.19], [-1.52, 9.76, 11.1], [-0.0, 11.39, 11.82], [4.55, 6.51, 13.59], [3.03, 4.88, 14.3], [-1.52, 11.39, 15.21], [-3.03, 9.76, 16.12], [-1.51, 11.39, 16.97], [0.01, 11.39, 17.86], [-1.62, 9.82, 18.6], [3.03, 8.14, 6.83], [-1.52, 3.25, 7.48], [6.06, 6.51, 8.42], [4.55, 8.14, 9.29], [6.07, 6.51, 10.19], [4.55, 6.51, 11.1], [-0.0, 1.63, 11.82], [-1.52, 3.25, 13.59], [3.03, 8.14, 14.31], [-1.52, 1.63, 15.23], [3.03, 6.51, 16.12], [-1.52, 1.64, 17.01], [0.0, 1.63, 17.87], [4.45, 6.44, 18.61], [-3.03, 9.24, 31.37], [1.02, 2.73, 31.57], [1.01, 2.73, 29.36], [-3.03, 9.24, 29.38], [-3.03, 9.24, 27.27], [1.02, 2.73, 27.24], [1.02, 2.73, 25.12], [-3.03, 9.24, 25.13], [-3.03, 9.26, 22.98], [1.01, 2.73, 23.04], [0.97, 2.67, 21.03], [-3.03, 9.3, 20.67], [-1.01, 11.4, 31.37], [3.04, 4.9, 31.57], [3.04, 4.9, 29.36], [-1.01, 11.41, 29.38], [-1.01, 11.41, 27.27], [3.04, 4.9, 27.24], [3.04, 4.9, 25.1], [-1.01, 11.4, 25.13], [-1.03, 11.41, 22.99], [3.04, 4.9, 22.97], [3.04, 4.89, 20.89], [-1.04, 11.41, 20.77], [-5.05, 7.07, 31.37], [5.06, 7.07, 31.57], [5.06, 7.07, 29.36], [-5.05, 7.07, 29.38], [-5.05, 7.07, 27.27], [5.06, 7.07, 27.24], [5.06, 7.06, 25.13], [-5.05, 7.07, 25.14], [-5.04, 7.06, 22.99], [5.06, 7.06, 23.04], [5.11, 7.12, 21.03], [-5.03, 7.03, 20.81], [-1.01, 7.07, 31.37], [-3.03, 7.07, 31.57], [-3.03, 7.07, 29.36], [-1.01, 7.07, 29.38], [-1.01, 7.07, 27.27], [-3.03, 7.07, 27.24], [-3.03, 7.06, 25.12], [-1.01, 7.07, 25.14], [-1.02, 7.06, 22.99], [-3.03, 7.07, 23.02], [-3.03, 7.18, 20.98], [-1.03, 7.03, 20.81], [1.02, 9.24, 31.37], [-1.01, 9.24, 31.57], [-1.01, 9.24, 29.36], [1.02, 9.24, 29.38], [1.02, 9.24, 27.27], [-1.01, 9.24, 27.24], [-1.01, 9.24, 25.12], [1.02, 9.23, 25.14], [1.03, 9.24, 22.99], [-1.01, 9.24, 23.04], [-0.96, 9.18, 21.04], [1.04, 9.27, 20.8], [-3.03, 4.9, 31.37], [1.02, 11.41, 31.57], [1.01, 11.41, 29.36], [-3.03, 4.9, 29.38], [-3.03, 4.9, 27.27], [1.02, 11.41, 27.24], [1.01, 11.41, 25.12], [-3.03, 4.9, 25.14], [-3.03, 4.9, 22.99], [1.01, 11.4, 23.03], [0.97, 11.4, 21.01], [-3.03, 4.9, 20.89], [1.02, 4.9, 31.37], [-1.01, 4.9, 31.57], [-1.01, 4.9, 29.36], [1.02, 4.9, 29.38], [1.02, 4.9, 27.27], [-1.01, 4.9, 27.24], [-1.01, 4.9, 25.12], [1.02, 4.9, 25.13], [1.03, 4.9, 22.99], [-1.0, 4.9, 23.03], [-0.96, 4.9, 21.01], [1.04, 4.9, 20.77], [3.04, 7.07, 31.37], [1.02, 7.07, 31.57], [1.01, 7.07, 29.36], [3.04, 7.07, 29.38], [3.04, 7.07, 27.27], [1.02, 7.07, 27.24], [1.02, 7.06, 25.12], [3.04, 7.07, 25.13], [3.04, 7.04, 22.98], [1.01, 7.06, 23.04], [0.97, 7.12, 21.03], [3.04, 7.0, 20.67], [-1.01, 2.73, 31.37], [3.04, 9.24, 31.57], [3.04, 9.24, 29.36], [-1.01, 2.73, 29.38], [-1.01, 2.73, 27.27], [3.04, 9.24, 27.24], [3.04, 9.24, 25.12], [-1.01, 2.73, 25.14], [-1.02, 2.74, 22.99], [3.04, 9.23, 23.02], [3.04, 9.12, 20.99], [-1.03, 2.76, 20.81]], "relaxed_positions_A": [[-3.04, 4.88, 6.83], [-1.52, 6.51, 7.48], [-0.0, 3.25, 8.42], [-1.52, 4.88, 9.29], [-0.0, 3.25, 10.19], [-1.52, 3.26, 11.1], [0.0, 4.88, 11.82], [-1.52, 6.51, 13.59], [-3.03, 4.88, 14.33], [-1.52, 4.88, 15.25], [-3.03, 3.25, 16.15], [-1.52, 4.88, 17.03], [-0.01, 4.88, 17.88], [-1.45, 3.2, 18.7], [-3.04, 8.14, 6.83], [-1.52, 9.76, 7.48], [-0.0, 6.51, 8.42], [-1.52, 8.14, 9.29], [-0.0, 6.51, 10.19], [-1.52, 6.51, 11.1], [0.0, 8.14, 11.82], [-1.52, 9.76, 13.59], [-3.03, 8.13, 14.33], [-1.51, 8.13, 15.25], [-3.03, 6.51, 16.15], [-1.52, 8.14, 17.03], [0.0, 8.14, 17.91], [-1.45, 6.56, 18.7], [-0.0, 1.63, 6.83], [1.51, 3.25, 7.48], [-3.04, 6.51, 8.42], [1.51, 1.63, 9.29], [-3.03, 6.51, 10.19], [-4.55, 6.51, 11.1], [-3.03, 8.14, 11.82], [1.52, 3.25, 13.59], [0.0, 1.63, 14.33], [-4.55, 8.13, 15.25], [6.07, 6.51, 16.15], [-4.55, 8.14, 17.03], [-3.03, 8.12, 17.88], [-4.61, 6.56, 18.7], [-0.0, 4.88, 6.83], [1.51, 6.51, 7.48], [3.03, 3.25, 8.42], [1.51, 4.88, 9.29], [3.03, 3.25, 10.19], [1.52, 3.26, 11.1], [3.03, 4.88, 11.82], [1.52, 6.51, 13.59], [-0.01, 4.88, 14.32], [1.51, 4.88, 15.23], [-0.0, 3.25, 16.14], [1.5, 4.88, 16.98], [3.03, 4.88, 17.79], [1.64, 3.35, 18.66], [-0.0, 8.14, 6.83], [1.51, 9.76, 7.48], [3.03, 6.51, 8.42], [1.51, 8.14, 9.29], [3.03, 6.51, 10.19], [1.52, 6.51, 11.1], [3.03, 8.14, 11.82], [1.52, 9.76, 13.59], [0.0, 8.14, 14.33], [1.51, 8.14, 15.25], [-0.0, 6.51, 16.15], [1.52, 8.13, 17.03], [3.03, 8.15, 17.88], [1.64, 6.42, 18.66], [-0.0, 11.39, 6.83], [-4.55, 6.51, 7.48], [3.03, 9.76, 8.42], [1.51, 11.39, 9.29], [3.03, 9.76, 10.19], [1.52, 9.76, 11.1], [-3.03, 4.88, 11.82], [-4.55, 6.51, 13.59], [0.01, 11.39, 14.32], [1.52, 11.39, 15.25], [0.0, 9.76, 16.14], [-4.54, 4.88, 17.03], [-3.03, 4.88, 17.91], [1.45, 9.71, 18.7], [3.03, 4.88, 6.83], [4.55, 6.51, 7.48], [-0.0, 9.76, 8.42], [4.55, 4.88, 9.29], [-0.0, 9.76, 10.19], [-1.52, 9.76, 11.1], [0.0, 11.39, 11.82], [4.55, 6.51, 13.59], [3.03, 4.88, 14.31], [-1.51, 11.39, 15.23], [-3.03, 9.76, 16.12], [-1.5, 11.39, 16.98], [0.01, 11.39, 17.88], [-1.64, 9.85, 18.66], [3.03, 8.14, 6.83], [-1.52, 3.25, 7.48], [6.06, 6.51, 8.42], [4.55, 8.14, 9.29], [6.07, 6.51, 10.19], [4.55, 6.51, 11.1], [0.0, 1.63, 11.82], [-1.52, 3.25, 13.59], [3.03, 8.14, 14.33], [-1.51, 1.63, 15.25], [3.03, 6.51, 16.12], [-1.52, 1.62, 17.03], [-0.0, 1.63, 17.91], [4.43, 6.42, 18.66], [-3.03, 9.23, 31.41], [1.01, 2.73, 31.61], [1.01, 2.72, 29.4], [-3.03, 9.23, 29.42], [-3.03, 9.23, 27.31], [1.01, 2.72, 27.28], [1.01, 2.72, 25.14], [-3.03, 9.24, 25.19], [-3.03, 9.28, 23.06], [1.02, 2.73, 23.06], [0.96, 2.64, 21.07], [-3.03, 9.31, 20.67], [-1.01, 11.4, 31.41], [3.04, 4.89, 31.61], [3.03, 4.89, 29.4], [-1.01, 11.4, 29.42], [-1.01, 11.4, 27.31], [3.04, 4.89, 27.28], [3.04, 4.89, 25.13], [-1.01, 11.4, 25.19], [-1.02, 11.4, 23.06], [3.04, 4.89, 23.01], [3.04, 4.89, 20.97], [-1.05, 11.4, 20.77], [-5.05, 7.06, 31.41], [5.06, 7.06, 31.61], [5.06, 7.06, 29.4], [-5.05, 7.06, 29.42], [-5.05, 7.06, 27.31], [5.06, 7.06, 27.28], [5.06, 7.07, 25.14], [-5.05, 7.06, 25.19], [-5.04, 7.04, 23.07], [5.05, 7.06, 23.06], [5.11, 7.14, 21.06], [-5.02, 7.02, 20.82], [-1.01, 7.06, 31.41], [-3.03, 7.06, 31.61], [-3.03, 7.06, 29.4], [-1.01, 7.06, 29.42], [-1.01, 7.06, 27.31], [-3.03, 7.06, 27.28], [-3.03, 7.07, 25.15], [-1.01, 7.06, 25.19], [-1.02, 7.04, 23.07], [-3.03, 7.07, 23.05], [-3.03, 7.17, 21.03], [-1.04, 7.02, 20.82], [1.01, 9.23, 31.41], [-1.01, 9.23, 31.61], [-1.01, 9.23, 29.4], [1.01, 9.23, 29.42], [1.01, 9.23, 27.31], [-1.01, 9.23, 27.28], [-1.01, 9.23, 25.14], [1.02, 9.23, 25.19], [1.02, 9.25, 23.07], [-1.01, 9.24, 23.06], [-0.96, 9.15, 21.07], [1.04, 9.27, 20.82], [-3.03, 4.89, 31.41], [1.01, 11.4, 31.61], [1.01, 11.4, 29.4], [-3.03, 4.89, 29.42], [-3.03, 4.89, 27.31], [1.01, 11.4, 27.28], [1.02, 11.4, 25.15], [-3.03, 4.89, 25.21], [-3.03, 4.89, 23.04], [1.02, 11.4, 23.05], [0.97, 11.4, 21.02], [-3.03, 4.89, 21.02], [1.01, 4.89, 31.41], [-1.01, 4.89, 31.61], [-1.01, 4.89, 29.4], [1.01, 4.89, 29.42], [1.01, 4.89, 27.31], [-1.01, 4.89, 27.28], [-1.01, 4.89, 25.15], [1.01, 4.89, 25.19], [1.02, 4.89, 23.06], [-1.01, 4.89, 23.05], [-0.97, 4.89, 21.02], [1.05, 4.89, 20.76], [3.04, 7.06, 31.41], [1.01, 7.06, 31.61], [1.01, 7.06, 29.4], [3.04, 7.06, 29.42], [3.04, 7.06, 27.31], [1.01, 7.06, 27.28], [1.01, 7.07, 25.14], [3.04, 7.06, 25.19], [3.04, 7.02, 23.06], [1.02, 7.06, 23.06], [0.96, 7.14, 21.06], [3.04, 6.98, 20.67], [-1.01, 2.72, 31.41], [3.04, 9.23, 31.61], [3.03, 9.23, 29.4], [-1.01, 2.72, 29.42], [-1.01, 2.72, 27.31], [3.04, 9.23, 27.28], [3.04, 9.22, 25.15], [-1.01, 2.72, 25.19], [-1.02, 2.75, 23.07], [3.04, 9.22, 23.05], [3.04, 9.13, 21.03], [-1.04, 2.76, 20.82]], "largest_force_eV_per_A": 0.059}, "run_times": ["structure search with the learned potential PET-MAD and D3 (220 atoms): 322 s on 16 vCPUs (AMD EPYC).", "r²SCAN+rVV10 relaxation of a slab in our DFT code, 3 runs (108 to 220 atoms): 36 to 560 s each on 16 vCPUs (AMD EPYC).", "r²SCAN+rVV10 single point of a slab in our DFT code, 3 runs (108 to 220 atoms): 73 to 390 s each on 16 vCPUs (AMD EPYC)."]}